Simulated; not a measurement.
{"formula": "Sr2CaAg2", "space_group": "P4/mbm", "property": "surface energy and work function", "of": {"face": "(1 1 0)", "termination": "half a plane of Ca, with Sr at 0.96 Å beneath it as cut"}, "method": {"name": "r²SCAN on a slab", "program": "dft", "known_error": "In our r²SCAN tests, work functions were 0.2 eV too low on average and up to 0.7 (37 faces of 16 crystals), and five elements' mean surface energies within 21% of measurement; compounds' are untested."}, "notes": ["The surface stress is rough: in our test on one face of a metal, it went from 0.8 to 1.9 N/m with the mesh and the thickness.", "The cut leaves half of one plane on each side, and a face that ends in a whole plane can have very different values.", "The cut breaks 14.5 Sr–Ca (3.89 Å), 7.3 Ca–Ag (3.35 Å) and 7.3 Sr–Ag (3.40 Å) bonds per nm², for the two new faces together.", "The slab is bare and stoichiometric. A learned potential (PET-OMat) chose its cut and starting positions, from which r²SCAN relaxed it. A reconstruction may have been missed, and no other thickness was tried."], "values": {"surface_energy_J_per_m2": 0.6, "work_function_eV": 2.68, "tensile_surface_stress_averaged_over_directions_N_per_m": 0.5, "outer_atoms_move_out_from_slab_middle_A": {"Ca": -0.05}}, "structure": {"cell": {"a": 8.428, "c": 4.621}, "sites": [["Sr", "4g", 0.1692, 0.6692, 0], ["Ca", "2b", 0, 0, 0.5], ["Ag", "4h", 0.378, 0.878, 0.5]], "relaxed_in": "r²SCAN", "starting_structure": "a calculated one from the Open Quantum Materials Database", "slab": {"atoms": 30, "thickness_A": 17.9, "surface_cell": {"a": 4.62, "b": 11.92, "gamma": 90.0}}}, "ground_state": {"method": "r²SCAN", "program": "dft", "energy_above_hull_meV_per_atom": 4, "magnetic_order": "none"}, "notes_on_the_results": {"notes": ["Another cut of this face gives 0.6 J/m², as the mean of its two sides."]}, "run_times": {"this_property": ["The learned potential PET-OMat, first guess at the structure, which DFT may not use (10 atoms): 12 s on 4 vCPUs (Intel Xeon).", "The learned potential PET-OMat, screening and relaxations of candidate slabs, 3 runs (at most 112 atoms): from 49 s (1 face) to 2.8 min (11 faces) on 16 vCPUs (AMD EPYC), summing to 4.7 min.", "r²SCAN relaxation in a fixed cell, 5 runs (cell with vacuum, 4 steps): from 58 s (20 atoms, 40 k-points) to 1.9 min (30 atoms, 32 k-points) on 16 vCPUs (Intel Xeon), summing to 7.0 min.", "r²SCAN single point, 9 runs: from 23 s (10 atoms, 672 k-points) to 2.1 min (30 atoms, 60 k-points, cell with vacuum) on 16 vCPUs (Intel Xeon), summing to 11 min.", "Together these used 6.1 vCPU-hours.", "These runs were for 5 cuts of its faces together."]}}